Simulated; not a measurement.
{"formula": "CuC10N4H4S4Cl2", "space_group": "P-1", "property": "altermagnetism and spin splitting", "method": {"name": "r²SCAN+rVV10", "program": "dft", "known_error": "Its classing of a given order agreed with a second analysis for all 137 antiferromagnets in our tests, so it is as sure as the calculated order and structure."}, "notes": ["The remaining notes are on the crystal's structure and ground state.", "r²SCAN binds monovalent Cu in halides too weakly against divalent Cu and the metal, by 0.3 to 0.5 eV for each Cu atom in our tests against measurement. So it makes the real CuCl, CuBr and CuI unstable, and halides with less Cu too stable.", "Without a U, the gap in r²SCAN+rVV10 of a compound with moments on an open d shell can be several times too narrow.", "r²SCAN+rVV10 can choose the wrong magnetic order, or give one to a crystal that really has none."], "structure": {"cell": {"a": 3.807, "b": 7.917, "c": 11.31, "alpha": 99.29, "beta": 97.78, "gamma": 91.88}, "sites": [["Cu", "1a", 0, 0, 0], ["C", "2i", 0.0601, 0.6605, 0.8576], ["C", "2i", 0.0787, 0.5326, 0.7607], ["C", "2i", 0.1336, 0.1565, 0.2717], ["C", "2i", 0.134, 0.2943, 0.3696], ["C", "2i", 0.4076, 0.0471, 0.4629], ["N", "2i", 0.0192, 0.4448, 0.3539], ["N", "2i", 0.0389, 0.1811, 0.1582], ["H", "2i", 0.1278, 0.6405, 0.9499], ["H", "2i", 0.1708, 0.4082, 0.7751], ["S", "2i", 0.2534, 0.9613, 0.3112], ["S", "2i", 0.2956, 0.2557, 0.5138], ["Cl", "2i", 0.3448, 0.1716, 0.9205]], "relaxed_in": "r²SCAN+rVV10", "starting_structure": "a measured one from the Crystallography Open Database"}, "values": {"is_altermagnet": false, "largest_spin_moment_within_a_sphere_μB": 0.6}, "ground_state": {"method": "r²SCAN+rVV10", "program": "dft", "energy_above_hull_meV_per_atom": 293, "magnetic_order": "antiferromagnetic"}, "notes_on_the_results": {"notes": ["In the calculated order, spins are opposed in all of the Cu–Cu pairs at 3.81 Å. The real crystal's pattern can be another.", "It isn't an altermagnet, since a translation takes one spin's atoms to the other's, which makes the two spins' bands the same at every k-point. None of the orders that were searched is one."]}}